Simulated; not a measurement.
{"formula": "KNaLiBr3", "space_group": "P2_1/m", "property": "electric field gradients and quadrupole couplings", "method": {"name": "r²SCAN+rVV10", "program": "dft", "known_error": "In our tests on 74 crystals, 83 quadrupole couplings of various elements lay typically 10% from the measured ones, and within 25% four times in five, though small ones can be far off."}, "notes": ["The gradients are for atoms at rest. Vzz is the tensor's principal value of largest size. A coupling is the size of eQVzz/h, for the isotope's tabulated quadrupole moment Q (Stone, IAEA, INDC(NDS)-0833, 2021). A site's number counts its element's sites in the structure's order.", "The remaining notes are on the crystal's structure and ground state.", "The gap of a halide in r²SCAN+rVV10 is typically 25 to 35% too narrow, by our tests."], "caution": "Some of these results are doubtful; see the notes after them.", "values": {"sites": {"K": {"Vzz_1e21_V_per_m2": 0.95, "asymmetry": 0.31, "isotope": "39K", "quadrupole_coupling_size_MHz": 1.39, "highest_NQR_line_MHz": 0.706}, "Na": {"Vzz_1e21_V_per_m2": 0.29, "asymmetry": 0.51, "isotope": "23Na", "quadrupole_coupling_size_MHz": 0.74, "highest_NQR_line_MHz": 0.386}, "Li": {"Vzz_1e21_V_per_m2": 0.043, "asymmetry": 0.97, "isotope": "7Li", "quadrupole_coupling_size_MHz": 0.041, "highest_NQR_line_MHz": 0.024}, "Br1": {"Vzz_1e21_V_per_m2": 2.48, "asymmetry": 0.56, "Vzz_axis": "along c (towards a neighbouring Li)", "isotope": "79Br", "quadrupole_coupling_size_MHz": 18.5, "highest_NQR_line_MHz": 9.73}, "Br2": {"Vzz_1e21_V_per_m2": -1.55, "asymmetry": 0.46, "Vzz_axis": "towards a neighbouring Na", "isotope": "79Br", "quadrupole_coupling_size_MHz": 11.6, "highest_NQR_line_MHz": 5.98}, "Br3": {"Vzz_1e21_V_per_m2": 4.04, "asymmetry": 0.26, "Vzz_axis": "along b", "isotope": "79Br", "quadrupole_coupling_size_MHz": 30.2, "highest_NQR_line_MHz": 15.2}}}, "structure": {"cell": {"a": 8.733, "b": 4.286, "c": 9.552, "beta": 105.12}, "sites": [["K", "2e", 0.1998, 0.25, 0.2281], ["Na", "2e", 0.6588, 0.25, 0.1327], ["Li", "2e", 0.1015, 0.25, 0.6092], ["Br", "2e", 0.1026, 0.25, 0.8647], ["Br", "2e", 0.5448, 0.25, 0.8205], ["Br", "2e", 0.8043, 0.25, 0.4784]], "relaxed_in": "r²SCAN+rVV10", "starting_structure": "a calculated one from the Alexandria database"}, "ground_state": {"method": "r²SCAN+rVV10", "program": "dft", "energy_above_hull_meV_per_atom": 33, "magnetic_order": "none"}, "notes_on_the_results": {"notes": ["By Löwdin's projections, Br1's p orbital along the axis of Vzz holds 1.91 electrons, and the two across it 1.93 each on average; Br2's p orbital along the axis of Vzz holds 1.93 electrons, and the two across it 1.92 each on average; Br3's p orbital along the axis of Vzz holds 1.90 electrons, and the two across it 1.92 each on average. These counts move charge from anions to cations, so they compare only between sites with like neighbours, and to about 0.03 electron. In our tests an imbalance of under 0.2 electron followed the gradient poorly.", "Where the asymmetry is near 1, Vzz's sign and axis say little."]}, "run_times": {"this_property": ["r²SCAN+rVV10 single point with electric field gradients (12 atoms, 120 k-points): 9 s on 16 vCPUs (Intel Xeon).", "r²SCAN+rVV10 single point (12 atoms, 120 k-points): 11 s on 16 vCPUs (Intel Xeon).", "Together these used 5.3 vCPU-minutes."]}}